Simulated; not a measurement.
{"formula": "BaLaAg5Al5", "space_group": "Pmmm", "property": "Bader charges", "method": {"name": "r²SCAN, with Bader's analysis of the density", "program": "our DFT code", "known_error": "In our tests on over 100 crystals, our DFT code's and VASP's mean charges of an element differed by 0.01 e in the median, and by about 0.3 e at most, in perchlorates, where our DFT code's match a calculation with all the electrons."}, "notes": ["Sites are numbered by element in the order of the structure's list, and are given only where an element's atoms differ by 0.05 e or more.", "A Bader charge is not an oxidation state: in a salt it's usually smaller, and in an alloy it also counts how the atoms share the space.", "Our own script averages the atoms' charges, and gives any maximum of the density on a bond between two like atoms of a non-metal or metalloid to those atoms.", "Electrons between the atoms, as in an electride, count as an atom's unless the density has a maximum there."], "structure": {"cell": {"a": 4.475, "b": 5.648, "c": 9.875}, "sites": [["Ba", "1a", 0, 0, 0], ["La", "1g", 0, 0.5, 0.5], ["Ag", "1d", 0.5, 0, 0.5], ["Ag", "2q", 0, 0, 0.3244], ["Ag", "2r", 0, 0.5, 0.1694], ["Al", "1f", 0.5, 0.5, 0], ["Al", "4v", 0.5, 0.2579, 0.2631]], "relaxed_in": "r²SCAN", "starting_structure": "a calculated one, made by putting other elements into a structure from the Materials Project or the Crystallography Open Database and relaxing it with the learned potential PET-OMat"}, "values": {"mean_charges_e": {"Ba": 1.17, "La": 1.51, "Ag": -0.96, "Al": 0.43}, "charges_of_unlike_sites_e": {"Ag1": -0.84, "Ag2": -0.91, "Ag3": -1.08, "Al1": 0.24, "Al2": 0.47}, "mean_basin_volumes_Å3": {"Ba": 25.1, "La": 23.2, "Ag": 23.0, "Al": 17.3}}, "ground_state": {"method": "r²SCAN", "program": "our DFT code", "energy_above_hull_meV_per_atom": 40, "magnetic_order": "none"}, "run_times": {"this_property": ["Our DFT code, r²SCAN single point with Bader charges (12 atoms, 360 k-points): 13 s on 16 vCPUs (AMD EPYC)."]}}